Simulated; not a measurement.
{"formula": "Ti2VPt", "space_group": "P4_2/mmc", "property": "magnetic ground state among collinear orders", "method": {"name": "r²SCAN", "program": "dft", "known_error": "On metals of V to Ni other than oxides and halides in our tests, it told rightly whether a magnet has a net moment or is an antiferromagnet in 82 of 96, made strong magnets' net moments 14% too large on average, and gave moments to 13 of 22 that have no magnetic order. Its competing phases and elements may have used any of our builds. Put on one zero, their energies agreed within 0.13 meV per atom in nine of ten, but about one magnetic run in fifty ended in another state."}, "notes": ["The moments are spins alone, and a site's is that within a sphere whose radius is about 0.4 of its atom's shortest bond.", "The values with spin–orbit coupling rest on a further run, with no atom moved and the spins started along c. All the others leave it out.", "Plain r²SCAN's moments in the antiferromagnetic metals that we tested were about right where the measured ones are large, but 1 to 2 μB too high where those are about 2 μB or less. Plain r²SCAN also gives moments, small or large, to many metals that have no magnetic order."], "caution": "Some of these results are doubtful; see the notes after them.", "structure": {"cell": {"a": 4.959, "c": 4.913}, "sites": [["Ti", "4j", 0.2538, 0, 0], ["V", "2f", 0.5, 0.5, 0.25], ["Pt", "2c", 0, 0.5, 0]], "relaxed_in": "r²SCAN", "starting_structure": "a calculated one from the Open Quantum Materials Database"}, "values": {"magnetic_order": "antiferromagnetic", "kind_of_order_is_decided_in_this_method": false, "net_moment_μB_per_formula_unit": 0.0, "site_moments_μB": {"V": [0.76, -0.76]}, "with_spin_orbit": {"sizes_of_spin_moments_μB": {"V": 0.73}}, "without_it_on_the_same_k_points": {"sizes_of_spin_moments_μB": {"V": 0.74}}, "list_of_orders": [{"order": "the ground state's order (spins opposed in all of the V–V pairs at 2.45 Å and none at 4.96 Å)", "energy_meV_per_magnetic_atom": -4.0}, {"order": "spins opposed in all of the V–V pairs at 2.45 Å and all at 4.96 Å (0.5 μB on V)", "energy_meV_per_magnetic_atom": -1.0}, {"order": "no moments", "energy_meV_per_magnetic_atom": 0}]}, "ground_state": {"method": "r²SCAN", "program": "dft", "energy_above_hull_meV_per_atom": 11}, "notes_on_the_results": {"notes": ["By their coarse meshes of k-points, the list's energies can be several meV off.", "The crystal lies 11 meV per atom above another structure of this formula, one from OQMD in space group Ama2.", "The magnetic order is undecided, since the lowest states are too close to rank with confidence. The values are for one of them. Spins are opposed in all of the V–V pairs at 2.46 Å. The spins form alternating (001) layers, 2.5 Å apart. DFT often gives a metal weak moments that the real one lacks, so this one's may not be real.", "This is the lowest state found from 12 collinear starts. The list's distances and energies, per V, are from rougher runs with fewer k-points, on the structure relaxed from parallel spins. With the two compared states relaxed and with the full k-points, this state lies 3.5 meV per V below the state without moments."]}}